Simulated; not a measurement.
{"material": "amorphous Si₆₃Zn₃₇ oxide", "nominal_atomic_percent": {"O": 61.98, "Si": 23.95, "Zn": 14.07}, "how_its_cells_were_made": "The learned potential PET-MAD-S 1.6 cooled 6 melts of about 100 atoms (starting temperature 3700 to 4100 K) at 82 to 90 K/ps, with its pressure corrected to DFT's, to 45% of their starting temperature, and then to 300 K in a few ps. VASP, in r²SCAN+rVV10 without spin, then relaxed each glass's atoms and volume at 0 K. Springs kept the hot anions from pairing. So fast a quench leaves more disorder than a real glass has, and the composition may really crystallise or unmix.", "cell": "Number 2 of 6. One cell's values scatter about the glass's.", "atoms_in_the_cell": {"O": 62, "Si": 24, "Zn": 14}, "structure": {"method": "A learned potential's quench, last relaxed in r²SCAN+rVV10 by our DFT code.", "cubic_cell_side_angstrom": 11.115, "positions_angstrom": {"O": [[11.07, 3.67, 2.35], [0.94, 8.11, 8.31], [6.32, 3.24, 8.28], [2.24, 10.37, 4.4], [3.05, 6.82, 5.14], [9.0, 3.28, 8.18], [9.08, 9.59, 9.05], [10.39, 0.81, 8.72], [2.2, 1.12, 9.8], [10.27, 6.07, 8.09], [7.9, 6.84, 2.1], [3.67, 10.26, 8.96], [4.43, 6.85, 9.66], [4.79, 1.57, 9.63], [0.38, 1.61, 0.73], [7.25, 0.79, 1.32], [1.44, 5.61, 1.37], [3.87, 2.72, 7.45], [6.84, 3.29, 5.33], [9.07, 2.74, 1.02], [7.69, 7.42, 10.71], [1.26, 3.13, 7.2], [1.18, 8.07, 3.84], [6.43, 7.35, 4.26], [8.93, 1.02, 5.75], [10.05, 8.41, 6.66], [9.91, 10.05, 4.51], [1.04, 5.45, 3.95], [10.82, 6.67, 10.82], [9.24, 0.07, 11.02], [3.6, 8.7, 2.85], [5.65, 8.0, 1.3], [7.37, 0.12, 7.87], [1.37, 11.03, 6.86], [7.87, 5.26, 4.19], [2.0, 5.64, 9.99], [7.93, 9.37, 1.38], [2.65, 1.65, 5.44], [6.57, 8.64, 8.29], [2.59, 3.73, 2.77], [5.3, 6.46, 6.54], [3.75, 10.98, 0.37], [1.48, 9.81, 1.83], [3.18, 4.12, 5.36], [0.69, 6.63, 6.12], [4.67, 5.3, 3.54], [3.66, 8.37, 7.14], [9.26, 1.06, 3.08], [11.04, 4.08, 10.88], [7.74, 9.26, 5.79], [0.37, 10.08, 10.25], [4.76, 2.72, 3.77], [7.69, 5.05, 6.78], [4.24, 4.24, 9.54], [3.05, 5.79, 7.66], [9.12, 7.54, 4.37], [7.23, 2.75, 2.92], [7.61, 5.23, 9.39], [6.24, 0.74, 4.52], [9.73, 3.82, 5.52], [6.85, 10.29, 10.3], [0.27, 1.04, 4.67]], "Si": [[7.86, 6.81, 3.7], [1.61, 0.41, 5.32], [11.02, 7.31, 7.34], [4.8, 2.92, 8.74], [3.64, 0.44, 9.96], [1.23, 4.59, 2.62], [9.86, 0.57, 4.51], [3.42, 5.61, 9.24], [7.27, 7.92, 1.07], [8.23, 4.24, 5.43], [6.26, 2.26, 4.13], [10.69, 2.92, 0.94], [10.1, 10.72, 9.74], [7.47, 9.93, 8.81], [7.81, 10.69, 0.45], [2.08, 9.28, 3.19], [3.71, 6.85, 6.62], [0.77, 5.45, 11.03], [7.65, 4.16, 8.19], [8.25, 1.84, 2.08], [3.77, 3.97, 3.83], [9.24, 8.85, 5.33], [2.67, 2.96, 6.38], [1.47, 6.78, 4.72]], "Zn": [[6.48, 7.97, 6.33], [0.43, 8.26, 10.19], [6.27, 6.51, 9.8], [1.09, 1.38, 8.29], [2.19, 9.57, 7.73], [5.85, 5.32, 5.09], [8.92, 1.43, 7.63], [10.64, 4.18, 7.18], [4.69, 8.69, 8.81], [4.79, 7.22, 3.08], [4.37, 9.5, 1.26], [9.19, 6.3, 9.8], [7.19, 0.03, 5.92], [1.44, 0.12, 0.58]]}}, "density": {"method": "The volume that VASP's r²SCAN+rVV10 gave after the learned potential's quench.", "known_error": "It was 4% from the measured density (root mean square) in 45 oxide glasses and dense films.", "g_per_cm3": 3.12}, "thermal_conductivity": {"method": "Calculated by the harmonic theory of Allen and Feldman, in r²SCAN+rVV10 without spin, by our plane-wave PAW DFT code. That relaxed the cell's atoms again at its volume, to 0.003 eV/Å, and found its force constants by perturbation theory, at 500 eV and Γ. They were interpolated to 4×4×4 wavevectors, with the long-ranged forces of the Born charges. A mode's diffusivity sums its couplings to the others by the heat flux, and we gave that sum's delta function a Gaussian's standard deviation of 1.4 meV, which is four spacings of the lower half of the modes. The modes have Bose–Einstein statistics, and the structure is frozen at every temperature. Anharmonicity, the long free paths of sound waves, any electrons' heat and a film's interfaces are left out.", "known_error": "It usually reads low, and it failed its check on films. For about 55 bulk oxide glasses at room temperature, it gave a median 0.8 of the measured value, and 0.65 to 1.1 for eight in ten. About a quarter of those were measured as diffusivities, which we multiplied by our own heat capacities. For 19 oxide and nitride films the median was 0.8 too, but that range was 0.5 to 1.6, and it predicted the changes between one laboratory's films no better than assuming none. In–Zn and In–Ga–Zn oxides read 0.45 to 0.75, and no oxide of Hf or Zr could be checked. Other temperatures are nearly unchecked, and the cold values can be much lower still, as Si₃N₄'s was at 100 K.", "at_300_k_w_per_m_k": 0.761, "along_x_y_and_z_at_300_k_w_per_m_k": [0.744, 0.775, 0.764], "by_temperature_w_per_m_k": {"100 K": 0.434, "150 K": 0.566, "200 K": 0.653, "250 K": 0.715, "300 K": 0.761, "400 K": 0.824, "500 K": 0.863, "600 K": 0.889}}, "dielectric_response": {"method": "Perturbation theory in r²SCAN+rVV10 by our DFT code, on a shifted 2×2×2 mesh, with the ions' part from the harmonic modes at Γ. One soft mode can dominate that part in a cell.", "known_error": "These weren't themselves checked against measurements. In 356 oxide cells both constants were a median 2% above those of a method in VASP, whose static constant erred by about 25% against measured oxides. That one was 1.6 to 1.8 times too high for five of nine films with much La or Zr, and only 0.4 to 0.6 of the four highest measured constants, those of Nb₂O₅, SrTa₂O₆, LaLuO₃ and a bismuth borate.", "electronic_dielectric_constant": 2.53, "static_dielectric_constant": 5.91, "mean_born_charges_e": {"O": -1.68, "Si": 3.19, "Zn": 1.99}}, "run_times": ["r²SCAN+rVV10 relaxation, perturbation theory with a field and Allen–Feldman sums in our DFT code (100 atoms): 443 s on 16 vCPUs (AMD EPYC)."]}